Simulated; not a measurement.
{"formula": "RbO3", "space_group": "P2_1", "property": "orbital make-up of the electronic states", "method": {"name": "r²SCAN, with Löwdin's projections of the states", "program": "our DFT code", "known_error": "In our tests on 61 crystals, our DFT code and VASP agreed within 0.05 eV on a centre and 1 point on a share nine times in ten, but another choice of orbitals often changes a share by 10 to 60% of itself, and typically moves a centre by 0.1 eV, or by 0.3 for an early metal's d and 0.7 for a metal's p."}, "notes": ["Our DFT code projects the states on free atoms' orbitals, made orthogonal by Löwdin's method, and our own script averages over energy, so counts and shares are approximate.", "A shell's centre is the mean energy of the middle 80% of its filled states, over all its element's atoms, and its marks are the means around their 10% and 90% points. Its count includes its share of the bonds, so a formally empty shell has one too.", "What a shell has below the lowest energy that is counted, as in the 2s bands of N, O and F, is left out, so its count can be short.", "Energies are from the valence-band top, and states are counted down to −12 eV, or −17 for Rb 4p. A shell may have gaps between its marks, so its centre is a mean and needn't be a level. Weight in a distant band can pull a mark far out, and the centre too.", "The shares of the highest filled and the lowest empty state are means over any states that are degenerate with them. Those within 0.3 eV can differ, since a flatter band nearby can outweigh that state.", "The rest of the states lies in shells that aren't named, such as most elements' outer s, or in no orbital, as between the atoms. Most metals' empty p shells aren't projected on, so their neighbours' counts and shares take in part of that weight.", "These states are calculated without spin–orbit coupling, which would split Rb 4p.", "The remaining notes are on the crystal's structure and ground state.", "r²SCAN can choose the wrong magnetic order, or give one to a crystal that really has none."], "caution": "The crystal's structure or ground state is in some doubt; see the notes after the results.", "values": {"filled_shells": {"Rb 4p": {"electrons_per_atom": 6.0, "centre_eV": -9.51, "lower_mark_eV": -9.7, "upper_mark_eV": -9.1}, "O 2p": {"electrons_per_atom": 4.0, "centre_eV": -3.81, "lower_mark_eV": -7.6, "upper_mark_eV": -0.7}}, "shares_within_0.3_eV_of_the_valence_band_top_percent": {"O 2p": 98, "the rest": 2}, "shares_within_0.3_eV_of_the_conduction_band_bottom_percent": {"O 2p": 97, "the rest": 3}, "shares_of_the_highest_filled_state_percent": {"O 2p": 98, "the rest": 2}, "shares_of_the_lowest_empty_state_percent": {"O 2p": 96, "the rest": 4}}, "structure": {"cell": {"a": 4.359, "b": 5.922, "c": 5.533, "beta": 99.9}, "sites": [["Rb", "2a", 0.0545, 0, 0.2285], ["O", "2a", 0.2261, 0.4933, 0.3248], ["O", "2a", 0.4841, 0.1821, 0.9073], ["O", "2a", 0.5139, 0.5338, 0.2759]], "relaxed_in": "r²SCAN", "starting_structure": "a calculated one from the Materials Cloud three-dimensional crystals database, as copied in the data set Massive Atomic Diversity"}, "ground_state": {"method": "r²SCAN", "program": "our DFT code", "energy_above_hull_meV_per_atom": 45, "magnetic_order": "antiferromagnetic"}, "notes_on_the_results": {"notes": ["The highest energy at which Rb 4p holds most of the states is −9.27 eV, and the next band begins 1.45 eV above that.", "The remaining notes are on the crystal's structure and ground state.", "Where a spin is spread over several atoms, as here, the gap in r²SCAN was typically about half of HSE06's in our tests."]}, "run_times": {"this_property": ["Our DFT code, r²SCAN single point with density of states (8 atoms, 150 k-points, 1,300-point k-mesh for the density of states, spin-polarised): 65 s on 16 vCPUs (AMD EPYC)."]}}